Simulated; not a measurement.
{"formula": "DyRhIn", "space_group": "P-62m", "property": "shifts of the vibrations at Γ with pressure", "method": {"name": "harmonic modes at Γ, from force constants by perturbation theory in r²SCAN, in cells with 2% less and more volume, with the shape and atoms relaxed", "program": "Our DFT code, with our own scripts for the modes and their slopes", "known_error": "In our only test on a metal, Sb, the slope was nearly twice the measured one, while in 14 insulators without moments, half of 62 measured slopes, all under 10 cm⁻¹ per GPa, were met within 0.4."}, "notes": ["A Grüneisen parameter is −d ln ν/d ln V, and a slope is that times the frequency over the bulk modulus, both at zero pressure and 0 K.", "In our tests, two codes' Grüneisen parameters differed by up to 0.15 for lines above 170 cm⁻¹, and mostly by up to 0.4 for those from 90 to 150, and none under 90 was compared. For a line near 90 cm⁻¹ that pressure softens fast, they were −5.9 and −4.4.", "In our tests on 20 non-magnetic metals in r²SCAN, 1.5 times the k-points along each axis changed the highest line's Grüneisen parameter by 3% or less in 18, and by 10 and 14% in the other two.", "The k-points can move a metal's low modes far: in our tests a denser mesh raised one by half in one metal, and made a large imaginary one real in another.", "Our tests of these vibrations against measurement had no crystal with a partly filled 4f shell in the core.", "The remaining notes are on the crystal's structure and ground state.", "A real form can lie above another if it is made at high pressure or temperature. DFT can also misrank two forms, as r²SCAN puts rutile above anatase, and hcp Co above bcc.", "Dy is calculated as trivalent, with its 4f electrons held in the core, so their moment and levels are left out. Its PAW file is pslibrary's, regenerated with an added f projector that was set by agreement with VASP."], "caution": "Some of these results are doubtful; see the notes after them.", "values": {"highest_mode_slope_cm-1_per_GPa": 3.7, "highest_mode_gruneisen_parameter": 2.17, "least_gruneisen_parameter_of_modes_from_50_cm-1": 1.5, "modes": [{"frequency_cm-1": 72, "symmetry": "E′", "allowed_in": "Raman and infrared", "gruneisen_parameter": 1.5, "slope_cm-1_per_GPa": 1.0, "kinetic_energy_and_motion": "Rh 41%, In 30%, Dy 30%"}, {"frequency_cm-1": 74, "symmetry": "E′", "allowed_in": "Raman and infrared", "gruneisen_parameter": 2.0, "slope_cm-1_per_GPa": 1.3, "kinetic_energy_and_motion": "Dy 68%, Rh 18%"}, {"frequency_cm-1": 84, "symmetry": "A1′", "allowed_in": "Raman", "gruneisen_parameter": 1.9, "slope_cm-1_per_GPa": 1.5, "kinetic_energy_and_motion": "Dy 83%, In 17%"}, {"frequency_cm-1": 85, "symmetry": "A2′", "allowed_in": "neither Raman nor infrared", "gruneisen_parameter": 1.8, "slope_cm-1_per_GPa": 1.4, "kinetic_energy_and_motion": "Dy 51%, In 49%"}, {"frequency_cm-1": 91, "symmetry": "E″", "allowed_in": "Raman", "gruneisen_parameter": 2.1, "slope_cm-1_per_GPa": 1.8, "kinetic_energy_and_motion": "Dy 96%"}, {"frequency_cm-1": 98, "symmetry": "A1″", "allowed_in": "neither Raman nor infrared", "gruneisen_parameter": 2.0, "slope_cm-1_per_GPa": 1.9, "kinetic_energy_and_motion": "Rh 100%"}, {"frequency_cm-1": 99, "symmetry": "A2″", "allowed_in": "infrared", "gruneisen_parameter": 2.1, "slope_cm-1_per_GPa": 2.0, "kinetic_energy_and_motion": "Rh 84%"}, {"frequency_cm-1": 109, "symmetry": "A2″", "allowed_in": "infrared", "gruneisen_parameter": 2.0, "slope_cm-1_per_GPa": 2.0, "kinetic_energy_and_motion": "Dy 52%, Rh 24%, In 24%"}, {"frequency_cm-1": 115, "symmetry": "E′", "allowed_in": "Raman and infrared", "gruneisen_parameter": 2.3, "slope_cm-1_per_GPa": 2.4, "kinetic_energy_and_motion": "Rh 55%, Dy 42%"}, {"frequency_cm-1": 125, "symmetry": "E″", "allowed_in": "Raman", "gruneisen_parameter": 1.8, "slope_cm-1_per_GPa": 2.0, "kinetic_energy_and_motion": "In 96%"}, {"frequency_cm-1": 127, "symmetry": "E′", "allowed_in": "Raman and infrared", "gruneisen_parameter": 2.5, "slope_cm-1_per_GPa": 2.9, "kinetic_energy_and_motion": "Rh 94%"}, {"frequency_cm-1": 140, "symmetry": "A2′", "allowed_in": "neither Raman nor infrared", "gruneisen_parameter": 1.8, "slope_cm-1_per_GPa": 2.3, "kinetic_energy_and_motion": "In 51%, Dy 49%"}, {"frequency_cm-1": 146, "symmetry": "E′", "allowed_in": "Raman and infrared", "gruneisen_parameter": 2.2, "slope_cm-1_per_GPa": 2.9, "kinetic_energy_and_motion": "In 64%, Rh 23%"}, {"frequency_cm-1": 163, "symmetry": "E′", "allowed_in": "Raman and infrared", "gruneisen_parameter": 2.4, "slope_cm-1_per_GPa": 3.6, "kinetic_energy_and_motion": "In 58%, Rh 41%"}, {"frequency_cm-1": 168, "symmetry": "A1′", "allowed_in": "Raman", "gruneisen_parameter": 1.7, "slope_cm-1_per_GPa": 2.6, "kinetic_energy_and_motion": "In 83%, Dy 17%"}, {"frequency_cm-1": 185, "symmetry": "A2″", "allowed_in": "infrared", "gruneisen_parameter": 2.17, "slope_cm-1_per_GPa": 3.7, "kinetic_energy_and_motion": "Rh 64%, In 34%"}], "bulk_modulus_GPa": 108, "percent_change_of_axes_for_1_percent_of_volume": {"a": 0.28, "c": 0.44}}, "structure": {"cell": {"a": 7.469, "c": 3.9}, "sites": [["Dy", "3f", 0.4068, 0, 0], ["Rh", "1a", 0, 0, 0], ["Rh", "2d", "1/3", "2/3", 0.5], ["In", "3g", 0.7437, 0, 0.5]], "relaxed_in": "r²SCAN", "starting_structure": "a measured one from the Crystallography Open Database"}, "ground_state": {"method": "r²SCAN", "program": "our DFT code", "energy_above_hull_meV_per_atom": 6, "magnetic_order_without_4f_moments": "none"}, "notes_on_the_results": {"notes": ["If it's really a metal, free electrons largely hide the infrared lines.", "Its harmonic spectrum, by frozen waves, has a mode of 25i cm⁻¹ at L, so the crystal may distort at 0 K, and all of this is for the undistorted structure.", "The remaining notes are on the crystal's structure and ground state.", "The crystal lies 6 meV per atom above another structure of this formula, one built by analogy with a form of LuRhIn, in space group Pnma."]}, "run_times": {"this_property": ["Our DFT code, r²SCAN relaxation in a fixed cell, 7 runs (9 atoms, 637 k-points): from 17 s (1 step) to 37 s (3 steps) on 16 vCPUs (Intel Xeon), summing to 2.8 min.", "Our DFT code, r²SCAN DFPT Γ-point phonons with their ground state, 3 runs (9 atoms, 637 k-points): 21 to 28 min each on 16 vCPUs (Intel Xeon), summing to 71 min.", "Together these used 20 vCPU-hours."]}}